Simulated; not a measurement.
{"formula": "Cu2ZnSiSe2S2", "space_group": "C2", "property": "surface energy and band edges", "of": {"face": "(1 0 0)", "termination": "half a plane of Cu, with SeS at 1.36 Å beneath it as cut"}, "method": {"name": "r²SCAN on a slab, with HSE06 for the band edges that are marked so", "program": "dft", "known_error": "In our tests on ten faces, ionisation energies were on average 0.4 eV off in HSE06 and 0.8 in r²SCAN, and up to 1.1 and 1.7 too low (MgO), and seven faces' affinities 0.3 and 0.4 eV off on average, and up to 0.9 and 1.2; the surface energy is untested."}, "notes": ["The cut leaves half of one plane on each side, and a face that ends in a whole plane can have very different values.", "The cut breaks 6.9 Cu–S (2.27 Å) and 6.9 Cu–Se (2.41 Å) bonds per nm², for the two new faces together.", "The slab is bare and stoichiometric. A learned potential (PET-OMat) chose its cut and starting positions, from which r²SCAN relaxed it, with its middle held. A reconstruction may have been missed.", "The remaining notes are on the crystal's structure and ground state.", "r²SCAN puts Cu's and Ag's filled d levels too high, so such a compound's gap is typically 0.6 to 1.1 eV too narrow, and can close."], "caution": "Some of these results are doubtful; see the notes after them.", "structure": {"cell": {"a": 12.006, "b": 5.363, "c": 5.373, "beta": 116.04}, "sites": [["Cu", "4c", 0.2502, 0, 0.2811], ["Zn", "2a", 0, 0.4911, 0], ["Si", "2b", 0, 0.0148, 0.5], ["Se", "4c", 0.1277, 0.7682, 0.8631], ["S", "4c", 0.1204, 0.2381, 0.3859]], "relaxed_in": "r²SCAN", "starting_structure": "a calculated one from the Open Quantum Materials Database", "slab": {"atoms": 32, "thickness_A": 21.6, "surface_cell": {"a": 5.36, "b": 5.37, "gamma": 90.0}}}, "values": {"surface_energy_J_per_m2": 0.43, "ionisation_energy_eV": 4.71, "electron_affinity_eV": 3.47, "ionisation_energy_hse06_eV": 5.26, "electron_affinity_hse06_eV": 3.2, "gap_at_face_eV": 1.24, "tensile_surface_stress_averaged_over_directions_N_per_m": -0.2, "outer_atoms_move_out_from_slab_middle_A": {"Cu": -1.06}}, "ground_state": {"method": "r²SCAN", "program": "dft", "energy_above_hull_meV_per_atom": 10, "magnetic_order": "none"}, "notes_on_the_results": {"notes": ["Relaxing moves Cu atoms by up to 1.1 Å, so the values are of a face that has rearranged, and may no longer end as it was cut."]}, "run_times": {"this_property": ["The learned potential PET-OMat, first guess at the structure, which DFT may not use (8 atoms): 8 s on 4 vCPUs (Intel Xeon).", "The learned potential PET-OMat, screening and relaxations of candidate slabs, 3 runs (at most 128 atoms): from 81 s (1 face) to 2.9 min (15 faces) on 16 vCPUs, summing to 6.0 min.", "r²SCAN relaxation in a fixed cell (24 atoms, 9 k-points, cell with vacuum, 4 steps): 24 s on 4 vCPUs (AMD EPYC 9R45).", "r²SCAN single point, 2 runs: 31 s (8 atoms, 80 k-points) and 62 s (24 atoms, 16 k-points, cell with vacuum) on 4 vCPUs (Intel Xeon).", "r²SCAN relaxation in a fixed cell, 9 runs (cell with vacuum): from 20 s (32 atoms, 9 k-points, 4 steps) to 3.1 min (80 atoms, 12 k-points, 7 steps) on 16 vCPUs (AMD EPYC), summing to 11 min.", "r²SCAN single point, 21 runs: from 14 s (32 atoms, 16 k-points, cell with vacuum) to 9.1 min (80 atoms, 54 k-points, cell with vacuum) on 16 vCPUs (AMD EPYC), summing to 41 min.", "r²SCAN single point, 7 runs: from 11 s (16 atoms, 40 k-points) to 60 s (16 atoms, 105 k-points) on 4 vCPUs (AMD EPYC), summing to 3.3 min.", "r²SCAN single point with band energies, 5 runs (cell with vacuum): from 44 s (32 atoms, 16 k-points, bands at 28 k-points) to 3.6 min (80 atoms, 8 k-points, bands at 18 k-points) on 16 vCPUs (AMD EPYC), summing to 14 min.", "r²SCAN single point with band energies, 2 runs (8 atoms, bands at 1 k-point): 10 s (48 k-points) and 16 s (5×5×5 k-mesh) on 4 vCPUs (AMD EPYC).", "HSE06 single point with band energies (8 atoms, 5×5×5 k-mesh, bands at 2 k-points): 45 s on 16 vCPUs (Intel Xeon).", "HSE06 single point, 5 runs (cell with vacuum): from 42 s (24 atoms, 9 k-points) to 2.8 min (48 atoms, 6 k-points) on 16 vCPUs (AMD EPYC), summing to 7.2 min.", "Together these used 22 vCPU-hours.", "These runs were for 5 cuts of its faces together."]}}